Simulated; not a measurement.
{"formula": "YNi2Zn4", "space_group": "P4_2/mnm", "property": "orbital make-up of the electronic states", "method": {"name": "r²SCAN, with Löwdin's projections of the states", "program": "our DFT code", "known_error": "In our tests on 61 crystals, our DFT code and VASP agreed within 0.05 eV on a centre and 1 point on a share nine times in ten, but another choice of orbitals often changes a share by 10 to 60% of itself, and typically moves a centre by 0.1 eV, or by 0.3 for an early metal's d and 0.7 for a metal's p."}, "notes": ["Our DFT code projects the states on free atoms' orbitals, made orthogonal by Löwdin's method, and our own script averages over energy, so counts and shares are approximate.", "A shell's centre is the mean energy of the middle 80% of its filled states, over all its element's atoms, and its marks are the means around their 10% and 90% points. Its count includes its share of the bonds, so a formally empty shell has one too.", "In our tests against measurement (in arXiv:1505.05245 and arXiv:2007.11150), r²SCAN put the d states of Zn and Cd 1.6 to 3.2 eV too high.", "Energies are from the Fermi level, and states are counted down to −12 eV, or −17 for Y 4d and Zn 3d. A shell may have gaps between its marks, so its centre is a mean and needn't be a level. Weight in a distant band can pull a mark far out, and the centre too.", "Densities of states are of both spins, and are converged to about 5%, except beside narrow peaks and in dips. Those at the Fermi level are averaged over about 0.1 eV, so beside a steep edge they take in its tail.", "The d shell of Y is wide enough to take in part of the neighbours' states, so its weight in the filled states and at the Fermi level can be too high."], "caution": "Some of these results are doubtful; see the notes after them.", "values": {"filled_shells": {"Y 4d": {"electrons_per_atom": 2.5, "centre_eV": -2.64, "lower_mark_eV": -6.4, "upper_mark_eV": -0.4}, "Ni 3d": {"electrons_per_atom": 9.1, "centre_eV": -1.76, "lower_mark_eV": -2.8, "upper_mark_eV": -1.0}, "Zn 3d": {"electrons_per_atom": 10.0, "centre_eV": -7.5, "lower_mark_eV": -8.0, "upper_mark_eV": -7.0}}, "states_at_the_fermi_level_per_eV_per_atom": 0.4, "mean_states_per_eV_per_atom_in_ranges_from_the_fermi_level": {"−1.5 to 0 eV": 0.75, "−0.3 to 0 eV": 0.42, "0 to 0.3 eV": 0.44, "0 to 1.5 eV": 0.42}, "shares_at_the_fermi_level_percent": {"Ni 3d": 29, "Y 4d": 26, "Zn 3d": 1, "the rest": 44}, "states_at_the_fermi_level_per_eV_per_atom_of_its_element": {"Y 4d": 0.74, "Ni 3d": 0.4, "Zn 3d": 0.009}}, "structure": {"cell": {"a": 7.201, "c": 4.031}, "sites": [["Y", "2a", 0, 0, 0], ["Ni", "4f", 0.2769, 0.2769, 0], ["Zn", "8i", 0.1533, 0.5935, 0]], "relaxed_in": "r²SCAN", "starting_structure": "a guess, made by putting other elements into a known structure and scaling its cell"}, "ground_state": {"method": "r²SCAN", "program": "our DFT code", "energy_above_hull_meV_per_atom": 44, "magnetic_order": "none"}, "notes_on_the_results": {"notes": ["Within 1.5 eV of the Fermi level the density of states, per eV and atom and averaged over about 0.1 eV, is highest (2.99) at the lower end of that range. Within 1.5 eV of the Fermi level it is lowest (0.33) at +0.65 eV.", "The rest of the states lies in shells that aren't named, such as most elements' outer s, or in no orbital, as between the atoms. At the Fermi level it is so large that the named shells are a poor description. Most metals' empty p shells aren't projected on, so their neighbours' counts and shares take in part of that weight."]}, "run_times": {"this_property": ["Our DFT code, r²SCAN single point with density of states (14 atoms, 225 k-points, 1,296-point k-mesh for the density of states): 27 s on 16 vCPUs (AMD EPYC)."]}}